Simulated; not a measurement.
{"formula": "CaCoO3", "space_group": "Pnma", "property": "magnetic moments under pressure", "method": {"name": "r²SCAN+U (U = 2.3 eV on Co), from cells of slightly less and more volume with the shape and atoms relaxed, at 0 K", "program": "dft", "known_error": "In our tests of r²SCAN on three strongly magnetic metals, the net moment's fall with pressure was within 12% of the measured one in two of them, but three times too small in YFe₂, and in 29 crystals whose d ln m/d ln V was 1 or more, another meta-GGA found no magnetic order in half, and typically differed by a factor of two in the rest."}, "notes": ["The remaining notes are on the crystal's structure and ground state.", "r²SCAN+U can choose the wrong magnetic order, or give one to a crystal that really has none."], "caution": "The crystal's structure or ground state is in some doubt; see the notes after the results.", "structure": {"cell": {"a": 5.526, "b": 7.441, "c": 5.243}, "sites": [["Ca", "4c", 0.0604, 0.25, 0.4905], ["Co", "4a", 0, 0, 0], ["O", "4c", 0.4767, 0.25, 0.5841], ["O", "8d", 0.1851, 0.5383, 0.727]], "relaxed_in": "r²SCAN+U (U = 2.3 eV on Co)", "starting_structure": "a calculated one from the Open Quantum Materials Database"}, "values": {"log_moment_slope_with_log_volume": 0.39, "hydrostatic_bulk_modulus_GPa": 118}, "ground_state": {"method": "r²SCAN+U", "program": "dft", "energy_above_hull_meV_per_atom": 102, "magnetic_order": "antiferromagnetic"}, "notes_on_the_results": {"notes": ["With 2% less and more volume (steps of 0.02 in ln V), and the shape and atoms relaxed, in the same magnetic order, the pressure changes by +2.51 and −2.22 GPa, which is a bulk modulus of 118 GPa. Each 1% of volume changes a by 0.61%, b by 0.10% and c by 0.29%.", "The integral of the spin density's size, which is 0.61 μB per atom, changes by −0.85% when squeezed and by +0.73% when stretched, so d ln m/d ln V is 0.39.", "The remaining notes are on the crystal's structure and ground state.", "In its magnetic order, a distortion shifts atoms by up to 0.04 Å, which is averaged out in the structure that is given.", "The crystal comes out as a metal with its U, which suits insulators: a U favours moments, and an order of charges or orbitals that would open a gap can be missed."]}, "run_times": {"this_property": ["r²SCAN+U relaxation in a fixed cell, 8 runs (40 atoms, 210 k-points, spin-polarised): from 3.9 min (3 steps) to 8.0 min (7 steps) on 16 vCPUs (AMD EPYC), summing to 50 min."]}}